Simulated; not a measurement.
{"formula": "Cs2TiCl6", "space_group": "Fm-3m", "property": "band gap", "method": {"name": "HSE06, without phonons or spin–orbit coupling, but for the values that name the coupling", "program": "dft", "known_error": "We have no test on such crystals, and in our tests on other compounds of early transition metals HSE06 was usually wider than the measured gap, mostly an edge of absorption, by 0.4 to 1.0 eV."}, "structure": {"cell": {"a": 10.149}, "sites": [["Cs", "8c", 0.25, 0.25, 0.25], ["Ti", "4a", 0, 0, 0], ["Cl", "24e", 0.2318, 0, 0]], "relaxed_in": "r²SCAN+rVV10", "starting_structure": "a measured one from the Crystallography Open Database"}, "values": {"band_gap_eV": 3.57, "gap_type": "indirect, but nearly direct", "valence_top_at": "Γ", "conduction_bottom_at": "X", "least_direct_gap_eV": 3.59, "least_direct_gap_at": "X", "band_gap_with_spin_orbit_eV": 3.55}, "measured": ["Measured on Cs2TiCl6 (Fm-3m): optical gap 2.54 eV (film, optical absorption onset)."], "ground_state": {"method": "r²SCAN+rVV10", "program": "dft", "energy_above_hull_meV_per_atom": 0, "band_gap_eV": 2.52, "magnetic_order": "none"}, "notes_on_the_results": {"notes": ["The gap with spin–orbit coupling is HSE06's, less the 0.02 eV that the coupling takes from the gap in r²SCAN on this structure."]}, "run_times": {"this_property": ["HSE06 single point (9 atoms, 4×4×4 k-mesh): 9 s on 16 vCPUs (AMD EPYC).", "r²SCAN single point, 2 runs (9 atoms): 5 s (4×4×4 k-mesh) and 7 s (6×6×6 k-mesh) on 4 vCPUs (AMD EPYC).", "r²SCAN single point with band energies, 2 runs (9 atoms, 4×4×4 k-mesh): 5 s (bands at 5 k-points) and 8 s (bands at 20 k-points) on 4 vCPUs (AMD EPYC).", "r²SCAN+SOC single point with band energies (9 atoms, 4×4×4 k-mesh, with a search for the band edges over many further k-points): 7 s on 16 vCPUs (AMD EPYC).", "Together these used 5.9 vCPU-minutes.", "Of these, the runs added for a study of the band edges with spin–orbit coupling (methods run: r²SCAN, r²SCAN+SOC) used 3.5 vCPU-minutes.", "A calculation may also rest on runs that weren't added for it."]}}